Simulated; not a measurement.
{"formula": "Ba2HfO2S2", "space_group": "I4/mmm", "property": "electric field gradients and quadrupole couplings", "method": {"name": "r²SCAN", "program": "dft", "known_error": "In our tests on 74 crystals, 83 quadrupole couplings of various elements lay typically 10% from the measured ones, and within 25% four times in five, though small ones can be far off."}, "notes": ["The gradients are for atoms at rest. Vzz is the tensor's principal value of largest size. A coupling is the size of eQVzz/h, for the isotope's tabulated quadrupole moment Q (Stone, IAEA, INDC(NDS)-0833, 2021).", "Spin–orbit coupling is left out, which can move the gradients at and beside Hf. In our tests it moved some heavy elements' by next to nothing, and Bi's in Bi₂Se₃ by over half.", "The remaining notes are on the crystal's structure and ground state.", "The gap in r²SCAN is typically 20 to 30% too narrow, by our tests.", "With spin–orbit coupling a gap in r²SCAN is usually too narrow, so it needn't be nearer the real one than the gap without."], "caution": "Some of these results are doubtful; see the notes after them.", "structure": {"cell": {"a": 4.314, "c": 15.804}, "sites": [["Ba", "4e", 0, 0, 0.3682], ["Hf", "2a", 0, 0, 0], ["O", "4c", 0, 0.5, 0], ["S", "4e", 0, 0, 0.1627]], "relaxed_in": "r²SCAN", "starting_structure": "a calculated one from the Alexandria database"}, "values": {"sites": {"Ba": {"Vzz_1e21_V_per_m2": 7.81, "asymmetry": 0.0, "isotope": "137Ba", "quadrupole_coupling_size_MHz": 44.6, "highest_NQR_line_MHz": 22.3}, "Hf": {"Vzz_1e21_V_per_m2": 14.2, "asymmetry": 0.0, "isotope": "177Hf", "quadrupole_coupling_size_MHz": 1153, "highest_NQR_line_MHz": 247}, "O": {"Vzz_1e21_V_per_m2": 1.04, "asymmetry": 0.97, "Vzz_axis": "at right angles to c (towards a neighbouring Hf)", "isotope": "17O", "quadrupole_coupling_size_MHz": 0.646, "highest_NQR_line_MHz": 0.172}, "S": {"Vzz_1e21_V_per_m2": 2.88, "asymmetry": 0.0, "isotope": "33S", "quadrupole_coupling_size_MHz": 4.83, "highest_NQR_line_MHz": 2.42}}}, "ground_state": {"method": "r²SCAN", "program": "dft", "energy_above_hull_meV_per_atom": 87, "magnetic_order": "none"}, "notes_on_the_results": {"notes": ["By Löwdin's projections, O's p orbital along the axis of Vzz holds 1.65 electrons, and the two across it 1.67 each on average. These counts move charge from anions to cations, so they compare only between sites with like neighbours, and to about 0.03 electron. In our tests an imbalance of under 0.2 electron followed the gradient poorly.", "Where the asymmetry is near 1, Vzz's sign and axis say little."]}, "run_times": {"this_property": ["r²SCAN single point with electric field gradients (7 atoms, 243 k-points): 4 s on 4 vCPUs (AMD EPYC).", "r²SCAN single point (7 atoms, 243 k-points): 7 s on 4 vCPUs (AMD EPYC).", "Together these used 44 vCPU-seconds."]}}